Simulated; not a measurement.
{"material": "amorphous As₇Se₆₅Te₂₈", "nominal_atomic_percent": {"As": 7.0, "Se": 65.0, "Te": 28.0}, "how_its_cells_were_made": "A learned potential (a NEP) cooled 6 melts of about 100 atoms (starting temperature 1200 K) at 0.7 K/ps, under 0.3 GPa, and another, PET-MAD, annealed them. VASP, in r²SCAN+rVV10 without spin, then relaxed each glass's atoms and volume at 0 K. The melts were cooled under a load, which was chosen to bring six trial glasses near their measured densities. So fast a quench leaves more disorder than a real glass has, and the composition may really crystallise or unmix.", "cell": "Number 5 of 6. One cell's values scatter about the glass's.", "atoms_in_the_cell": {"As": 6, "Se": 64, "Te": 28}, "structure": {"method": "A learned potential's quench, last relaxed in r²SCAN+rVV10 by our DFT code.", "cubic_cell_side_angstrom": 14.658, "positions_angstrom": {"As": [[4.74, 14.43, 12.33], [7.37, 4.81, 8.09], [14.23, 3.68, 4.5], [9.58, 5.42, 1.65], [14.08, 12.37, 12.21], [5.01, 7.73, 12.21]], "Se": [[12.54, 13.58, 6.51], [8.9, 13.87, 8.44], [8.56, 5.31, 11.17], [7.99, 8.52, 7.96], [13.65, 5.04, 1.38], [1.08, 6.85, 7.33], [1.3, 6.43, 4.05], [7.69, 1.1, 4.83], [1.3, 1.18, 12.05], [5.05, 13.13, 14.31], [6.98, 2.43, 8.29], [8.69, 10.36, 9.34], [6.46, 5.27, 5.89], [9.52, 8.62, 6.22], [1.73, 2.94, 1.37], [2.59, 7.67, 12.38], [11.73, 7.87, 7.07], [2.47, 10.03, 5.61], [4.76, 5.15, 14.33], [5.13, 2.29, 2.49], [5.11, 5.31, 12.04], [7.79, 4.09, 0.66], [12.2, 4.95, 4.79], [12.65, 13.46, 0.78], [6.65, 13.49, 11.14], [12.73, 2.66, 14.43], [11.03, 10.39, 0.7], [9.6, 4.46, 7.31], [0.53, 3.65, 6.74], [11.79, 11.55, 12.05], [3.35, 13.46, 8.76], [9.33, 3.64, 12.71], [4.98, 8.43, 9.93], [6.54, 4.17, 2.72], [8.41, 7.37, 2.53], [4.79, 7.8, 3.34], [14.62, 7.08, 2.22], [5.04, 6.97, 6.66], [5.51, 10.7, 10.52], [7.02, 9.94, 4.48], [12.64, 7.29, 5.01], [10.43, 6.15, 10.03], [12.65, 2.95, 8.29], [4.45, 10.18, 7.05], [0.44, 12.78, 3.85], [9.26, 13.0, 6.32], [1.2, 4.51, 10.49], [2.34, 10.54, 1.36], [5.83, 1.89, 12.99], [1.81, 1.73, 6.33], [4.97, 8.78, 1.23], [4.67, 0.03, 6.05], [1.68, 2.27, 9.95], [10.18, 6.45, 14.2], [13.87, 6.46, 12.51], [12.97, 1.67, 5.18], [0.41, 10.24, 12.62], [9.32, 2.57, 3.95], [14.57, 12.3, 9.85], [2.98, 1.08, 0.63], [13.6, 0.91, 11.72], [6.05, 11.5, 6.09], [1.04, 14.34, 0.02], [11.13, 8.05, 11.36]], "Te": [[6.66, 0.21, 2.7], [8.18, 11.5, 2.88], [4.3, 2.43, 6.69], [10.24, 2.45, 8.8], [14.48, 10.45, 0.83], [0.34, 13.01, 6.36], [13.96, 1.14, 1.32], [3.25, 5.82, 8.24], [0.37, 4.56, 13.88], [10.93, 10.86, 3.3], [8.17, 1.48, 11.93], [2.54, 6.57, 0.02], [10.25, 14.03, 0.35], [13.44, 0.02, 9.36], [3.53, 5.54, 3.14], [4.64, 2.54, 9.52], [13.24, 4.71, 10.51], [1.0, 9.39, 7.53], [2.85, 11.59, 13.63], [5.99, 13.85, 8.54], [12.02, 8.09, 0.35], [14.16, 10.4, 3.69], [11.29, 1.09, 3.38], [3.08, 11.64, 10.54], [7.35, 8.1, 0.36], [11.2, 11.33, 6.65], [10.38, 13.64, 12.23], [8.92, 9.26, 11.58]]}}, "density": {"method": "The volume that VASP's r²SCAN+rVV10 gave after the learned potential's quench.", "known_error": "It was about 4% under the measured density in 32 chalcogenide glasses and films.", "g_per_cm3": 4.79}, "thermal_conductivity": {"method": "Calculated by the harmonic theory of Allen and Feldman, in r²SCAN+rVV10 without spin, by our plane-wave PAW DFT code. That relaxed the cell's atoms again at its volume, to 0.003 eV/Å, and found its force constants by perturbation theory, at 300 eV and Γ. They were interpolated to 4×4×4 wavevectors. The long-ranged forces of the Born charges are left out in this cell, where the filled and empty levels at that k-point, which may be a defect's, lie within 0.5 eV, and the levels there are smeared by 0.05 eV. A mode's diffusivity sums its couplings to the others by the heat flux, and we gave that sum's delta function a Gaussian's standard deviation of 0.31 meV, which is four spacings of the lower half of the modes. The modes have Bose–Einstein statistics, and the structure is frozen at every temperature. Anharmonicity, the long free paths of sound waves, any electrons' heat and a film's interfaces are left out.", "known_error": "It usually reads low, and it failed its check on changes. For about 35 chalcogenide glasses and films at room temperature, it gave a median of about 0.75 of the measured value, and 0.6 to 1.15 for eight in ten. Most bulk selenides read about 0.7, as did Ge₂Sb₂Te₅, the best-measured film, while one laboratory's films and two Te-rich glasses mostly read high. It followed the changes among bulk Ge–Ga–Se glasses, but among like tellurides it did worse than assuming none. Other temperatures are unchecked, and many such glasses soften or crystallise below 600 K.", "cautions": ["Some of these results are doubtful; see the notes after them."], "at_300_k_w_per_m_k": 0.144, "along_x_y_and_z_at_300_k_w_per_m_k": [0.168, 0.131, 0.133], "by_temperature_w_per_m_k": {"100 K": 0.135, "150 K": 0.14, "200 K": 0.142, "250 K": 0.143, "300 K": 0.144, "400 K": 0.144, "500 K": 0.145, "600 K": 0.145}, "notes_on_the_results": {"cautions": ["In this cell, some interpolated modes away from Γ are imaginary, and are left out."]}}, "run_times": ["r²SCAN+rVV10 relaxation, perturbation theory and Allen–Feldman sums in our DFT code (98 atoms): 1,196 s on 16 vCPUs (AMD EPYC)."]}